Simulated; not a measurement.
{"formula": "La2InGe2", "space_group": "Pbam", "property": "orbital make-up of the electronic states", "method": {"name": "r²SCAN, with Löwdin's projections of the states", "program": "our DFT code", "known_error": "In our tests on 61 crystals, our DFT code and VASP agreed within 0.05 eV on a centre and 1 point on a share nine times in ten, but another choice of orbitals often changes a share by 10 to 60% of itself, and typically moves a centre by 0.1 eV, or by 0.3 for an early metal's d and 0.7 for a metal's p."}, "notes": ["Our DFT code projects the states on free atoms' orbitals, made orthogonal by Löwdin's method, and our own script averages over energy, so counts and shares are approximate.", "A shell's centre is the mean energy of the middle 80% of its filled states, over all its element's atoms, and its marks are the means around their 10% and 90% points. Its count includes its share of the bonds, so a formally empty shell has one too.", "Energies are from the Fermi level, and states are counted down to −12 eV, or −17 for La 5d, In 5s, In 5p, Ge 4s and Ge 4p. A shell may have gaps between its marks, so its centre is a mean and needn't be a level. Weight in a distant band can pull a mark far out, and the centre too.", "Densities of states are of both spins, and are converged to about 5%, except beside narrow peaks and in dips. Those at the Fermi level are averaged over about 0.1 eV, so beside a steep edge they take in its tail.", "The rest of the states lies in shells that aren't named, such as most elements' outer s, or in no orbital, as between the atoms. Most metals' empty p shells aren't projected on, so their neighbours' counts and shares take in part of that weight.", "The d shell of La is wide enough to take in part of the neighbours' states, so its weight in the filled states and at the Fermi level can be too high.", "The f shell of La is empty in the free atom, so its count is mixed in from other states, and its weight in the filled states and at the Fermi level depends much on the projection.", "These states are calculated without spin–orbit coupling, which would split In 5p."], "caution": "The crystal's structure or ground state is in some doubt; see the notes after the results.", "structure": {"cell": {"a": 7.836, "b": 15.266, "c": 4.45}, "sites": [["La", "4g", 0.113, 0.2171, 0], ["La", "4g", 0.2502, 0.4644, 0], ["In", "4h", 0.06, 0.6225, 0.5], ["Ge", "4h", 0.0617, 0.0764, 0.5], ["Ge", "4h", 0.1788, 0.8125, 0.5]], "relaxed_in": "r²SCAN", "starting_structure": "a guess, made by putting other elements into another crystal's structure, and relaxing or resizing it with learned potentials"}, "values": {"filled_shells": {"La 5d": {"electrons_per_atom": 2.1, "centre_eV": -2.17, "lower_mark_eV": -7.1, "upper_mark_eV": -0.4}, "La 4f": {"electrons_per_atom": 0.2, "centre_eV": -1.55, "lower_mark_eV": -4.9, "upper_mark_eV": -0.2}, "In 5s": {"electrons_per_atom": 1.3, "centre_eV": -5.08, "lower_mark_eV": -7.4, "upper_mark_eV": -1.3}, "In 5p": {"electrons_per_atom": 1.8, "centre_eV": -2.09, "lower_mark_eV": -6.1, "upper_mark_eV": -0.6}, "Ge 4s": {"electrons_per_atom": 1.3, "centre_eV": -8.47, "lower_mark_eV": -10.5, "upper_mark_eV": -4.5}, "Ge 4p": {"electrons_per_atom": 2.7, "centre_eV": -2.6, "lower_mark_eV": -6.3, "upper_mark_eV": -1.0}}, "states_at_the_fermi_level_per_eV_per_atom": 0.38, "mean_states_per_eV_per_atom_in_ranges_from_the_fermi_level": {"−1.5 to 0 eV": 0.58, "−0.3 to 0 eV": 0.44, "0 to 0.3 eV": 0.28, "0 to 1.5 eV": 0.7}, "shares_at_the_fermi_level_percent": {"La 5d": 53, "Ge 4p": 15, "In 5p": 13, "La 4f": 7, "In 5s": 5, "Ge 4s": 3, "the rest": 4}, "states_at_the_fermi_level_per_eV_per_atom_of_its_element": {"La 5d": 0.5, "La 4f": 0.067, "In 5s": 0.086, "In 5p": 0.24, "Ge 4s": 0.03, "Ge 4p": 0.14}}, "ground_state": {"method": "r²SCAN", "program": "our DFT code", "energy_above_hull_meV_per_atom": 14, "magnetic_order": "none"}, "notes_on_the_results": {"notes": ["Within 1.5 eV of the Fermi level the density of states, per eV and atom and averaged over about 0.1 eV, is highest (1.17) at the upper end of that range. Within 1.5 eV of the Fermi level it is lowest (0.25) at +0.20 eV.", "The remaining notes are on the crystal's structure and ground state.", "The crystal lies 14 meV per atom above another structure of this formula, one from the Materials Project in space group P4/mbm."]}, "run_times": {"this_property": ["Our DFT code, r²SCAN single point with density of states (20 atoms, 120 k-points, 675-point k-mesh for the density of states): 2.2 min on 16 vCPUs (Intel Xeon)."]}}